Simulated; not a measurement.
{"material": "amorphous Si₄₅N₃₀C₂₅ at 2.381 g/cm³", "family": "covalent amorphous films", "design": {"base": "Si", "second": "N", "second_percent": 30, "third": "C", "third_percent": 25, "fourth": null, "fourth_percent": 0, "packing": 84}, "nominal_atomic_percent": {"C": 25.0, "N": 30.0, "Si": 45.0}, "method": "One cell of this glass, which learned potentials quenched from the melt and DFT then relaxed. One cell's values scatter about the glass's. Springs hindered gas molecules from forming while it was hot, and where there is Si they also hinder any O from bonding to C or H. The density is an input. So fast a quench leaves far more dangling bonds than a real film has, and the composition may really crystallise or unmix. VASP then calculated the cells in r²SCAN+rVV10 at one k-point, without spin. A cell counts as relaxed if no force is over 0.15 eV/Å. A learned potential proposes how the ions follow a strain or a field, and directions in which it slides are pinned. That can leave one cell's modulus a fifth too high. The moduli are Voigt's averages, an upper bound. Neighbours are counted within 0.4 Å of the sum of their covalent radii but not across four-membered rings, and their means are over the atoms other than hydrogen. The mean bond length averages each kind of bond's median, and leaves out bonds to hydrogen. The formation energy is from the elements' crystals and molecules, whose runs had their own cutoff and k-meshes, with no correction. The electrons' responses are plain r²SCAN's. The spectrum is of independent electrons on a finer mesh, with the empty bands raised by HSE06's shift. The index is at 633 nm, from ε∞ in a finite field, with that spectrum's dispersion. A defect's absorption can pull a cell's index below √ε∞.", "check_against_measurements": {"summary": "Against measurements on deposited films, at their measured densities, this method's mean error, and its root-mean-square error in a change, were: Young's modulus 15% high and 31% (9 cases, and 4 with no value); index 31% high and 76% (10 cases, and 7 with no value); dielectric constant κ 4% low and 23% (13 cases, and 1 with no value). Over amorphous materials of all sorts, they were 1% high and 2% for 50 bond lengths, and 1% high and 13% for 53 coordination numbers. The index did no better than predicting no change. No formation energy or thermal conductivity was compared.", "properties": {"Young's modulus": {"bar": "missed, with an error in a change of 31%, against a bar of 22% and 143% for predicting no change", "least_change_taken_as_resolved": "37%"}, "dielectric constant κ": {"bar": "missed, with an error in a change of 23%, against a bar of 15% and 40% for predicting no change", "least_change_taken_as_resolved": "27%"}, "mean bond length": {"bar": "missed, with an error in a change of 2.7% among films, against a bar of 2% and 22% for predicting no change", "least_change_taken_as_resolved": "4%"}, "mean coordination number": {"bar": "missed, with an error in a change of 13% (15% among films), against a bar of 10% and 69% for predicting no change", "least_change_taken_as_resolved": "17%"}}, "failed": {"refractive index": "an error in a change of 76%, against a bar of 3.5% and 18% for predicting no change"}}, "atoms_in_the_cell": {"C": 25, "N": 30, "Si": 45}, "density_g_per_cm3": 2.381, "youngs_modulus_gpa": 192.756, "mean_coordination": 3.58, "mean_bond_length_angstrom": 1.841, "formation_energy_ev_per_atom": -0.341, "pressure_gpa": -10.231, "static_dielectric_constant": 8.187, "refractive_index": 2.296, "bulk_modulus_gpa": 91.255, "shear_modulus_gpa": 83.956, "electronic_dielectric_constant": 4.837, "hse06_gap_between_levels_at_gamma_ev": 2.59, "failures": [], "structure_from_the_learned_potential": {"cubic_cell_side_angstrom": 11.144, "positions_angstrom": {"C": [[1.854, 4.771, 4.811], [10.448, 9.158, 1.573], [10.565, 4.083, 1.708], [7.652, 8.294, 0.323], [1.063, 3.391, 4.586], [4.881, 9.224, 1.667], [7.622, 8.802, 8.3], [4.579, 6.133, 6.431], [1.981, 9.127, 3.076], [3.184, 4.643, 4.496], [10.406, 9.238, 9.732], [6.764, 5.898, 10.202], [4.846, 7.631, 6.933], [10.163, 9.891, 4.718], [0.27, 5.453, 2.45], [1.213, 6.203, 4.955], [4.874, 9.878, 4.68], [4.846, 9.055, 9.723], [1.944, 7.634, 8.468], [3.957, 6.053, 9.301], [7.483, 10.954, 5.508], [10.425, 7.878, 6.92], [9.335, 0.447, 7.533], [5.297, 3.695, 8.27], [2.293, 4.077, 8.523]], "N": [[6.029, 5.421, 4.293], [3.697, 1.178, 9.087], [7.651, 9.254, 3.058], [7.994, 3.196, 8.445], [10.622, 3.351, 6.998], [1.919, 1.721, 6.955], [7.63, 8.162, 5.596], [9.766, 7.464, 3.95], [4.209, 5.602, 1.025], [3.806, 10.528, 7.327], [10.97, 1.918, 8.992], [1.232, 10.655, 8.608], [5.082, 3.514, 2.524], [3.788, 1.752, 4.57], [2.017, 8.988, 5.875], [2.606, 3.262, 2.149], [9.281, 1.952, 5.034], [3.847, 7.418, 3.86], [7.74, 5.28, 1.914], [4.456, 3.551, 10.817], [7.667, 3.241, 3.296], [6.747, 3.316, 6.012], [9.658, 4.672, 4.41], [6.341, 0.729, 8.067], [1.472, 5.958, 11.06], [1.976, 9.346, 11.14], [1.287, 0.414, 4.581], [7.205, 5.873, 7.243], [6.647, 0.947, 4.963], [9.683, 6.606, 0.184]], "Si": [[10.764, 0.163, 8.771], [10.705, 6.042, 4.04], [6.658, 9.012, 1.682], [0.953, 2.869, 7.879], [6.494, 4.446, 2.917], [6.654, 8.223, 9.874], [1.163, 9.124, 9.519], [1.063, 9.319, 1.491], [4.389, 6.003, 4.63], [1.015, 3.742, 2.672], [3.784, 8.775, 0.224], [3.966, 4.938, 7.759], [4.99, 0.58, 4.757], [9.436, 8.238, 5.463], [3.926, 2.912, 9.325], [4.958, 5.317, 10.605], [2.174, 7.198, 3.352], [9.366, 0.253, 5.534], [3.965, 9.048, 3.238], [4.858, 11.052, 8.633], [3.792, 9.182, 6.165], [2.116, 5.851, 9.427], [6.824, 7.624, 7.036], [3.956, 3.903, 1.265], [9.546, 8.508, 8.296], [6.539, 2.528, 7.632], [2.835, 6.661, 1.012], [11.071, 5.66, 0.703], [7.613, 2.436, 4.78], [7.031, 4.786, 8.645], [1.143, 7.656, 6.652], [2.534, 0.437, 7.926], [6.907, 9.432, 4.66], [1.972, 1.735, 5.194], [9.548, 9.024, 3.144], [7.614, 10.79, 7.474], [10.414, 3.339, 5.264], [9.604, 8.451, 0.145], [3.953, 7.745, 8.609], [1.086, 9.941, 4.609], [6.302, 5.04, 5.967], [7.96, 6.296, 0.497], [9.541, 2.396, 8.023], [8.999, 4.251, 2.771], [3.744, 3.179, 3.568]]}}, "structure_relaxed_by_dft": {"cubic_cell_side_angstrom": 11.144, "positions_angstrom": {"C": [[1.859, 4.779, 4.816], [10.44, 9.198, 1.569], [10.554, 4.101, 1.716], [7.656, 8.295, 0.329], [1.067, 3.394, 4.578], [4.885, 9.253, 1.654], [7.632, 8.804, 8.313], [4.586, 6.124, 6.429], [1.975, 9.126, 3.073], [3.185, 4.651, 4.495], [10.415, 9.26, 9.724], [6.761, 5.934, 10.193], [4.85, 7.631, 6.934], [10.165, 9.878, 4.733], [0.29, 5.461, 2.457], [1.212, 6.211, 4.96], [4.888, 9.873, 4.678], [4.846, 9.059, 9.714], [1.938, 7.616, 8.467], [3.965, 6.051, 9.299], [7.481, 10.947, 5.524], [10.414, 7.854, 6.921], [9.341, 0.428, 7.541], [5.304, 3.688, 8.28], [2.299, 4.071, 8.541]], "N": [[6.028, 5.412, 4.304], [3.703, 1.172, 9.08], [7.657, 9.277, 3.059], [7.993, 3.179, 8.454], [10.621, 3.339, 6.997], [1.925, 1.724, 6.953], [7.608, 8.156, 5.595], [9.763, 7.459, 3.935], [4.192, 5.619, 1.015], [3.819, 10.516, 7.325], [10.974, 1.899, 8.993], [1.248, 10.644, 8.594], [5.073, 3.535, 2.529], [3.768, 1.743, 4.56], [2.027, 8.983, 5.864], [2.605, 3.269, 2.146], [9.282, 1.951, 5.033], [3.839, 7.404, 3.828], [7.731, 5.28, 1.906], [4.457, 3.553, 10.825], [7.661, 3.248, 3.307], [6.744, 3.305, 6.019], [9.677, 4.669, 4.396], [6.344, 0.713, 8.096], [1.477, 5.973, 11.064], [1.98, 9.362, 11.138], [1.233, 0.423, 4.582], [7.205, 5.864, 7.261], [6.643, 0.942, 4.973], [9.692, 6.617, 0.186]], "Si": [[10.779, 0.138, 8.769], [10.709, 6.049, 4.041], [6.663, 9.04, 1.679], [0.954, 2.866, 7.889], [6.491, 4.452, 2.92], [6.66, 8.198, 9.88], [1.171, 9.122, 9.516], [1.057, 9.35, 1.484], [4.394, 6.015, 4.624], [1.013, 3.759, 2.664], [3.782, 8.785, 0.22], [3.974, 4.938, 7.76], [4.988, 0.572, 4.74], [9.417, 8.22, 5.459], [3.925, 2.908, 9.333], [4.967, 5.321, 10.6], [2.156, 7.203, 3.34], [9.377, 0.254, 5.547], [3.971, 9.049, 3.232], [4.859, 11.025, 8.654], [3.807, 9.18, 6.154], [2.123, 5.846, 9.419], [6.825, 7.616, 7.047], [3.954, 3.913, 1.265], [9.55, 8.508, 8.3], [6.533, 2.513, 7.646], [2.817, 6.669, 0.988], [11.074, 5.667, 0.707], [7.607, 2.425, 4.787], [7.04, 4.781, 8.665], [1.15, 7.643, 6.642], [2.545, 0.435, 7.914], [6.902, 9.437, 4.655], [1.958, 1.732, 5.189], [9.545, 9.033, 3.138], [7.614, 10.769, 7.5], [10.414, 3.331, 5.264], [9.609, 8.47, 0.143], [3.951, 7.743, 8.608], [1.08, 9.937, 4.607], [6.307, 5.033, 5.984], [7.961, 6.318, 0.499], [9.542, 2.379, 8.025], [8.988, 4.252, 2.773], [3.736, 3.177, 3.572]]}}, "run_times": ["melt and quenches on learned NEPs in LAMMPS, and an anneal on PET-MAD-S 1.6, 6 runs (100 atoms): 2,411 to 4,282 s each on 4 vCPUs (AMD EPYC, Intel Xeon).", "r²SCAN+rVV10 relaxation in VASP, 6 runs (100 atoms): 378 to 945 s each on 16 vCPUs (AMD EPYC, Intel Xeon).", "r²SCAN response to a field in VASP, with no result: 102 s on 16 vCPUs (AMD EPYC).", "r²SCAN+rVV10 elastic constants in VASP, 6 runs (100 atoms): 896 to 2,249 s each on 16 vCPUs (AMD EPYC, Intel Xeon).", "HSE06 levels in VASP, 4 runs (100 atoms): 131 to 910 s each on 16 vCPUs (AMD EPYC).", "r²SCAN optical spectrum in VASP, 4 runs (100 atoms): 486 to 721 s each on 16 vCPUs (AMD EPYC).", "r²SCAN response to a field in VASP, 3 runs (100 atoms): 1,287 to 2,274 s each on 16 vCPUs (AMD EPYC, Intel Xeon).", "r²SCAN response to a field in VASP (again, by damped steps, as the Born charges had missed their sum rule), with no result: 12,144 s on 16 vCPUs (AMD EPYC).", "r²SCAN+rVV10 force constants in VASP, 3 runs (100 atoms): 585 to 718 s each on 16 vCPUs (AMD EPYC, Intel Xeon).", "r²SCAN response to a field in VASP (again, by damped steps, as the Born charges had missed their sum rule), 2 runs (100 atoms): 1,168 to 2,262 s each on 16 vCPUs (AMD EPYC, Intel Xeon)."]}